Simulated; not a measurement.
{"step": "Al(N(CH3)2)3* → Al(N(CH3)2)2* + N(CH3)2*", "covered_by": "O*, 26 in the cell, or 16.1 a nm²", "face": "RuAl(100)", "about": "Part of a network of reactions for the thermal atomic layer deposition of RuAl on itself. The slab was cut from the crystal at rev-vdW-DF2's lattice (a = 2.993 Å), and is 8.8 Å thick, with its lowest 57% of atoms held and Al outermost. In rev-vdW-DF2 it had the lowest surface energy of 8 endings of 5 low-index faces that aren't polar, each in its smallest cell, at chemical potentials midway between those of the film's equilibria with its two neighbouring solids. In rev-vdW-DF2's tests of this slab with Cl, CO and an adatom, a finer k-mesh than the energies' moved an energy of adsorption by up to 0.02 eV (0.9%), a wider cell (where the site was the same) by 0.02 eV (0.9%), and more held layers by 0.02 eV (1.2%), where the percentages are of those energies' mean size.", "method": "Plane-wave PAW DFT in our DFT code. rev-vdW-DF2 made the structures and vibrations, from starts that learned potentials proposed, and r²SCAN+rVV10, optB88-vdW and RPBE are single points on those structures. optB88-vdW is close kin to rev-vdW-DF2, so their agreement shows little. RPBE has no dispersion, so it binds large fragments too weakly, to the slab and to each other. A star marks what is adsorbed. Energies are electronic, with no zero-point energy unless they say so. PET-MAD ran with D3 dispersion. The slab is Al72Ru54, with its lowest 72 atoms held, in a cell of 1.61 nm² by 30 Å, with a dipole correction. Its k-mesh is 2×2 shifted for structures and 3×3 for energies, which are extrapolated from a Gaussian smearing of 0.2 eV. Each energy had a search for lower electronic states. rev-vdW-DF2's also tested for a magnet, and the other methods have spin only where it found one. In a bond or a structure the slab's atoms are marked (s) and the layer's (l), and z is from the slab's highest atom under the layer alone. Atoms count as bonded within 1.22 times the sum of their covalent radii plus 0.1 Å, and hollows of different stacking aren't told apart. Wavenumbers are with the slab held still, so by the reduced mass the stretch of a bond to one of its atoms is too low, by up to about half where that atom is much the lighter. The layer is held still too, so the stretch of a heavy atom's bond to one of its light atoms can be several times too low. The layer's copies are spectators, and whatever the equation names is added to them. Every structure has that same count, which stay whole on the slab but are arranged anew, and its energy is taken against the layer alone, as its own search arranged it, which needn't be the lowest way. What is added can squeeze the spectators into the rest of a small cell, which can cost more than on a wide face at this coverage. Only a metal atom that is added, bare or in a complex, may bond to spectators, and not if one of its ligands is their like. Any other bond to one counts as another species, and so as another step. Whether such a layer would form, or last at a process's temperature, isn't tested here. Each reactant and product is at its lowest found, in a cell of its own with the whole layer.", "the_layer_alone_in_rev-vdW-DF2": {"copies_by_their_bonds": {"O to 3 Al": 7, "O to 2 Al": 6, "O to 2 Al and 2 Ru": 6, "O to 3 Al and 1 Ru": 5, "O to 2 Al and 1 Ru": 2}, "copies_under_a_slab_atom": 6, "it_rebuilds_the_face": "It moves atoms of the slab by up to about 1.6 Å."}, "search": "The learned potential PET-MAD began 18 scans and 40 guesses with the bonds half made, tried tops in 80 further arrangements of the spectators, and refined the lowest. DFT tried 1 of its lowest paths, and a lower one may exist. Moves between sites, of the spectators too, are taken to be faster than the step.", "known_errors": ["Against 15 barriers of small molecules on Ru, Rh, Ir and NiAl, derived from measurements (three are those of functionals that match molecular beams, one of them RPBE), the mean absolute error was 0.41 eV (46% of the mean size) in rev-vdW-DF2, 0.50 (55%) in r²SCAN+rVV10, 0.35 (39%) in optB88-vdW and 0.16 (18%) in RPBE. On average rev-vdW-DF2 put the 7 from the gas 0.56 eV (77%) too low, the 5 splittings on the surface 0.29 eV (31%) too low and the 3 recombinations 0.28 eV (22%) too high. In rev-vdW-DF2, 29 differences between them of over 0.2 eV (0.87 on average) were 58% off, and 86% had the right sign. So rev-vdW-DF2 missed our pass mark (0.2 eV and 25%, with differences under 50% off and 85% right in sign). RPBE met it. Trends between faces are barely tested. No measured case had a halogen, a precursor or a large ligand, or was on Mo or a silicide.", "In all 26 whole reactions that were checked against tabulated enthalpies (of metal halides, carbonyls and RuO₄), all four methods put the way from the gaseous precursor to the film too far uphill, by a mean 1.6 to 1.9 eV a molecule (47% to 57% of the mean size). Their spread doesn't show this error, and how it's shared among the steps is unknown.", "That check is of clean faces. Among spectators only two values were checked, water's binding among O on Ru and CO's barrier to burning among O on Rh (with 0.44 of a layer, against the measured 0.5), and the mean absolute error was 0.18 eV (20% of the mean size) in rev-vdW-DF2, 0.33 (37%) in r²SCAN+rVV10, 0.18 (21%) in optB88-vdW and 0.27 (30%) in RPBE. These are too few for a pass.", "A lower arrangement may exist. A fragment that is no step's reactant has seldom had such a start.", "Of 161 random states and tops on covered faces, a search twice as long from another seed found one lower by over 0.1 eV for 29 (18%), by 1.12 eV at most, and only a higher one for 25. It found one for 1 of the 2 that had none.", "In 14 random cases with no spin in the narrower cells, VASP's r²SCAN+rVV10 gave the saddles' heights over their two ends within 0.008 eV of this program's on average (1.0% of their mean size), and 0.04 eV at worst."], "outcome": "On the lowest proposed path DFT couldn't converge this step's saddle, so the barrier is only an estimate, which may be too high or too low. The top is no stationary point: DFT relaxed it with its reacting coordinates held where PET-MAD's path was highest, and with springs on any other bond within the adsorbate that was about to part. ", "top_above_the_free_molecule_eV": {"clean": {"rev-vdW-DF2": -2.16, "r²SCAN+rVV10": -2.19, "optB88-vdW": -2.27, "RPBE": -0.51}}, "in_rev-vdW-DF2": {"apart": {}, "at_the_top": {"bonds_to_the_slab_Å": {"Al1–Al(s)": [2.65], "N6–Al(s)": [2.04], "N15–Al(s)": [1.84]}, "own_bonds_Å": {"Al1–N6": 1.87, "C2–N6": 1.48, "N6–C7": 1.5, "C11–N15": 1.45, "N15–C16": 1.45, "Al1–N24": 1.75, "C20–N24": 1.46, "N24–C25": 1.46}, "bader_charge_e": 0.2, "bader_charges_e": {"Al1": 2.41, "C2": 0.28, "N6": -1.51, "C7": 0.24, "C11": 0.33, "N15": -1.31, "C16": 0.34, "C20": 0.34, "N24": -1.47, "C25": 0.36}, "work_function_eV": {"the_layer_alone": 5.74, "with_it": 4.29}, "to_the_nearest_spectators_Å": ["Al1–O(l) 1.73", "H14–O(l) 2.19", "H3–O(l) 2.26"]}}, "notes": ["In rev-vdW-DF2 the reactant's state has a rearranged layer and slab, which by themselves lie 0.74 eV below those against which the top is taken. The path wasn't joined to it, so no energy or rate is taken from that state."], "notes_on_the_results": {"doubts": ["The top, with the layer, moves an atom of the slab by about 2.08 Å, so it doesn't simply lie on the face as that was cut."]}, "run_times": ["a search for a fragment's layers with the learned potential PET-MAD (162 atoms): 6,074 s on 16 vCPUs (Intel Xeon).", "anneals by molecular dynamics, and relaxations with a learned potential, and not DFT (152 atoms): 145 s on one shared H100.", "relaxations with a learned potential, and not DFT (152 atoms): 3 s on one shared H100.", "rev-vdW-DF2 relaxation of a slab in our DFT code, 5 runs (152 atoms): 123 to 1,182 s each on 16 vCPUs (AMD EPYC, Intel Xeon).", "rev-vdW-DF2 single point on a slab in our DFT code, with a search for lower electronic states, 6 runs (152 to 180 atoms): 48 to 1,735 s each on 16 vCPUs (AMD EPYC, Intel Xeon).", "a search for a fragment's poses with the learned potential PET-MAD (154 atoms): 1,726 s on 16 vCPUs (AMD EPYC).", "a search for a step's saddles with the learned potential PET-MAD, 2 runs (154 to 180 atoms): 1,851 to 6,220 s each on 16 vCPUs (AMD EPYC).", "a search for a fragment's poses among spectators with the learned potential PET-MAD (180 atoms): 4,493 s on 16 vCPUs (AMD EPYC).", "rev-vdW-DF2 search for a saddle and its ends in our DFT code, with the learned potential PET-MAD choosing the steps (180 atoms): 1,191 s on 16 vCPUs (AMD EPYC).", "r²SCAN+rVV10 single point on a slab in our DFT code, with a search for lower electronic states, 3 runs (152 to 180 atoms): 231 to 939 s each on 16 vCPUs (AMD EPYC, Intel Xeon).", "optB88-vdW single point on a slab in our DFT code, with a search for lower electronic states, 3 runs (152 to 180 atoms): 233 to 361 s each on 16 vCPUs (Intel Xeon).", "RPBE single point on a slab in our DFT code, with a search for lower electronic states, 3 runs (152 to 180 atoms): 80 to 116 s each on 16 vCPUs (AMD EPYC).", "rev-vdW-DF2 force constants of an adsorbate by finite differences in our DFT code, 5 runs (180 atoms): 1,079 to 2,748 s each on 16 vCPUs (AMD EPYC, Intel Xeon)."]}